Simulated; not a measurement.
{"material": "amorphous SiO₂/largely crystalline HfO₂ with an oxide layer of 50% Lu and 50% Mo", "family": "dipole layers between amorphous silica and largely crystalline hafnia", "design": {"dopant": "Lu", "codopant": "Mo", "share": 50}, "added_cations_1e14_per_cm2": {"Lu": 3.63, "Mo": 3.63}, "method": "Learned potentials made this structure. NEP89 quenched the two films, and PET-MAD relaxed them, and then, with every mass set to 25 u, melted the middle of the stack at 5000 K, held it at 3200 K for 4.5 ps, cooled it to 1400 K in 9 ps and then to 100 K, and relaxed it. r²SCAN at 500 eV (PAW, Γ point, dipole correction) then relaxed it for up to 12 steps, towards 0.12 eV/Å. Atoms tagged 0 stayed where the potentials put them, and those tagged 2 moved as one body. The undoped stacks' and crystalline oxides' values were calculated beforehand in the DFT code, with the same PAW files. A threshold shift is the vacuum step of a blank, which is the same stack with a layer of HfO₂, less this stack's.", "check_against_measurements": "This method missed its check: for six elements, differences between mean shifts were 0.32 V off, where 0.25 was allowed and predicting no change gives 0.44. That supports a large change's direction, and not its size. The other quantities are unchecked. No measured shift was compared for Lu. No measured shift was compared for Mo.", "limits": "There is no silicon channel, gate metal or fixed charge, and the layer was put at the interface by hand. The potentials have no explicit long-range electrostatics. PET-MAD's energies favour large dipoles more than r²SCAN's do, so it probably exaggerates differences between layers. The slab's free faces can set its gap. The melt's height is fixed by an assumed volume for each oxide, which the added thickness mostly repeats.", "note": "This is one small glass. Its step scatters from glass to glass by 0.6 to 1.2 V, depending on the layer, so only the mean of many is a prediction. A state's shares are as the DFT code divides it among the atoms, and another division would give other shares.", "zero_of_the_shifts": "The blank only adds HfO₂ to HfO₂, which should shift nothing, yet its vacuum step lies 0.26 ± 0.05 V from that of the stack with no layer, for an unknown cause. So the zero of these shifts is unsure by about that much, and those from the blank were mostly more negative than the measured ones. This layer's mean shift is negative from the blank and positive from the stack with no layer, so the calculation doesn't show which way it moves a threshold.", "threshold_shift_of_all_cells_V": {"mean": -0.122, "standard_error": 0.081, "cells": 127, "mean_from_the_stack_with_no_layer": 0.147}, "r2SCAN": {"vacuum_step_hafnia_less_silica_eV": -1.325, "slab_gap_eV": 2.547, "highest_filled_state_shares": {"O": 0.86, "Si": 0.02, "Hf": 0.01, "Lu": 0.1, "Mo": 0.0}, "lowest_empty_state_shares": {"O": 0.38, "Si": 0.01, "Hf": 0.02, "Lu": 0.01, "Mo": 0.59}, "threshold_shift_V": -0.09, "largest_force_left_eV_per_angstrom": 0.083, "dopants": {"Lu": {"effective_coordination_number": 5.41, "oxygen_bond_angstrom": 2.185, "share_of_its_oxygens_on_Si": 0.4, "share_of_its_oxygens_on_Hf": 0.5}, "Mo": {"effective_coordination_number": 3.93, "oxygen_bond_angstrom": 1.773, "share_of_its_oxygens_on_Si": 0.24, "share_of_its_oxygens_on_Hf": 0.47}}, "Si_O_Si_bridges": 42, "oxygens_on_one_Si": 12, "O_O_bonds": 0}, "structure_from_the_learned_potentials": {"cell_angstrom": [10.5, 10.5, 30.0], "elements": "O O O O O Si Si O Si Si Si O Si Si O O O Si O Si Si O O Si Si Si O O O O O Si O O O O O O O O Si O O O Si O O O O O O O O Si O O O Si Si O Si Si Si O Si O Si O O O O O Hf O O O Hf O Hf O O O O O O O Hf O O O Hf Hf O O O O Hf O O O O O O Hf Hf O Hf O Hf O O Hf O O Hf Hf O O Hf O Hf O Hf O Hf O Hf O O Hf O Hf O O Hf O O O O O O O Hf Hf Lu O Lu Mo O O O O O O O O O O Mo O Lu O Lu O Mo O Mo O O O", "tags": "10101100000011110010110100110001001100111010000101011100101101001011011021122222121211221221222121211111111222211122211221121112221212122121121111111111111111111111111111", "positions_angstrom": [[9.796, 7.4, 10.841], [6.463, 9.793, 5.378], [8.317, 6.045, 12.602], [7.145, 3.904, 5.759], [0.183, 4.699, 16.141], [9.46, 0.719, 9.213], [5.062, 9.721, 6.216], [4.737, 3.018, 6.302], [2.286, 0.317, 6.295], [1.471, 7.931, 7.564], [6.609, 5.971, 8.651], [3.157, 4.156, 8.032], [1.771, 4.901, 12.348], [9.49, 5.926, 11.481], [1.239, 8.027, 9.132], [1.884, 3.639, 13.424], [5.326, 6.929, 8.276], [5.747, 4.28, 6.493], [2.662, 6.199, 12.729], [3.699, 2.698, 7.491], [0.427, 8.516, 10.424], [4.574, 3.033, 11.153], [3.79, 0.089, 5.659], [1.66, 2.429, 14.6], [8.681, 3.822, 6.326], [6.807, 9.943, 8.645], [10.194, 9.97, 10.038], [5.504, 3.116, 14.05], [4.597, 8.189, 6.106], [6.177, 4.528, 8.044], [0.676, 4.201, 8.67], [3.847, 1.836, 10.186], [8.748, 3.639, 7.946], [8.982, 10.395, 5.439], [0.221, 5.33, 12.33], [6.602, 6.353, 10.227], [1.889, 9.407, 7.007], [8.011, 6.479, 7.93], [9.781, 2.191, 9.868], [7.806, 0.584, 9.257], [2.116, 3.929, 9.347], [4.516, 2.015, 8.71], [3.523, 8.591, 13.298], [9.978, 0.842, 7.655], [9.97, 1.032, 6.039], [5.452, 10.163, 7.755], [8.366, 7.775, 5.616], [2.337, 2.393, 9.898], [2.732, 6.909, 7.312], [7.721, 0.591, 15.948], [0.962, 0.732, 5.431], [9.455, 7.81, 19.06], [1.616, 8.45, 11.538], [2.985, 7.695, 12.11], [9.45, 2.54, 5.679], [2.49, 1.681, 7.169], [6.393, 7.819, 12.338], [7.912, 9.303, 5.957], [5.809, 7.729, 10.785], [6.343, 9.001, 9.915], [9.066, 6.73, 6.67], [6.851, 6.472, 13.115], [4.341, 6.862, 6.967], [4.889, 5.607, 6.062], [6.357, 10.326, 15.648], [9.337, 5.275, 5.989], [9.709, 3.703, 9.24], [1.762, 6.652, 16.513], [0.046, 7.358, 7.001], [2.226, 4.72, 10.762], [9.169, 4.816, 10.308], [7.828, 9.237, 7.59], [9.594, 9.563, 23.082], [4.114, 5.971, 20.936], [1.556, 0.442, 18.491], [0.207, 0.813, 22.803], [6.926, 7.812, 24.173], [5.774, 2.563, 24.612], [4.335, 2.561, 23.093], [2.966, 9.554, 24.555], [6.928, 9.489, 20.464], [0.522, 6.063, 24.618], [8.878, 2.625, 20.817], [5.775, 6.066, 24.612], [1.577, 2.553, 20.589], [4.073, 9.597, 20.888], [6.926, 4.313, 24.178], [2.965, 6.058, 24.566], [1.558, 9.589, 20.738], [0.208, 4.311, 22.806], [9.591, 2.563, 23.085], [2.849, 7.891, 20.501], [2.929, 0.811, 22.607], [5.455, 4.311, 22.797], [2.966, 2.553, 24.571], [3.899, 5.055, 15.798], [9.593, 6.063, 23.081], [0.757, 8.301, 14.409], [0.522, 2.56, 24.622], [9.2, 0.3, 18.709], [4.142, 2.683, 20.851], [1.592, 6.084, 20.882], [6.888, 8.697, 15.525], [2.563, 0.838, 20.383], [0.254, 6.25, 19.424], [7.335, 2.969, 11.914], [8.086, 7.918, 20.493], [5.456, 7.809, 22.787], [4.337, 6.059, 23.092], [2.932, 7.799, 22.607], [8.213, 2.567, 24.55], [2.327, 4.739, 16.937], [0.046, 9.244, 16.919], [9.386, 6.016, 20.985], [1.674, 7.808, 24.192], [1.673, 4.308, 24.198], [8.182, 4.313, 22.593], [9.442, 9.578, 20.971], [5.608, 4.2, 15.832], [8.182, 0.817, 22.593], [6.923, 0.814, 24.176], [6.865, 6.306, 20.448], [0.247, 9.529, 19.147], [8.213, 9.564, 24.543], [2.566, 4.255, 20.489], [3.949, 0.931, 18.851], [8.19, 0.714, 20.362], [2.93, 4.301, 22.614], [0.523, 9.561, 24.62], [4.339, 9.559, 23.084], [6.864, 7.998, 18.132], [1.675, 0.809, 24.194], [2.721, 9.427, 16.111], [0.21, 7.814, 22.798], [5.271, 5.988, 19.259], [5.775, 9.563, 24.606], [8.214, 6.067, 24.545], [3.81, 4.471, 18.716], [8.184, 7.811, 22.591], [6.432, 4.085, 19.454], [1.295, 4.671, 18.725], [5.453, 0.813, 22.791], [8.08, 4.447, 20.5], [5.148, 2.599, 19.047], [5.374, 9.7, 19.031], [9.052, 4.996, 18.688], [9.66, 0.744, 16.469], [9.251, 4.208, 17.007], [6.586, 6.214, 14.704], [5.023, 2.701, 16.988], [6.543, 1.261, 19.379], [9.622, 2.616, 17.531], [2.785, 1.268, 14.382], [8.705, 6.666, 16.509], [5.29, 10.301, 16.891], [6.031, 5.76, 17.226], [5.628, 0.222, 14.298], [4.302, 7.73, 19.014], [5.826, 3.546, 12.353], [4.186, 7.594, 10.942], [3.965, 0.046, 13.141], [0.22, 1.783, 14.888], [3.328, 0.916, 16.734], [3.995, 0.55, 11.075], [1.342, 8.332, 15.985], [7.785, 4.005, 16.046], [7.089, 7.21, 16.534], [5.795, 5.335, 12.473], [2.182, 2.901, 16.145], [1.493, 7.795, 18.946]]}, "structure_after_r2SCAN": {"cell_angstrom": [10.5, 10.5, 30.0], "elements": "O O O O O Si Si O Si Si Si O Si Si O O O Si O Si Si O O Si Si Si O O O O O Si O O O O O O O O Si O O O Si O O O O O O O O Si O O O Si Si O Si Si Si O Si O Si O O O O O Hf O O O Hf O Hf O O O O O O O Hf O O O Hf Hf O O O O Hf O O O O O O Hf Hf O Hf O Hf O O Hf O O Hf Hf O O Hf O Hf O Hf O Hf O Hf O O Hf O Hf O O Hf O O O O O O O Hf Hf Lu O Lu Mo O O O O O O O O O O Mo O Lu O Lu O Mo O Mo O O O", "tags": "10101100000011110010110100110001001100111010000101011100101101001011011021122222121211221221222121211111111222211122211221121112221212122121121111111111111111111111111111", "positions_angstrom": [[9.886, 7.526, 10.797], [6.463, 9.793, 5.378], [8.436, 6.194, 12.487], [7.145, 3.904, 5.759], [0.612, 5.454, 15.687], [9.43, 0.782, 9.198], [5.062, 9.721, 6.216], [4.737, 3.018, 6.302], [2.286, 0.317, 6.295], [1.471, 7.931, 7.564], [6.609, 5.971, 8.651], [3.157, 4.156, 8.032], [1.92, 5.229, 12.13], [9.583, 6.034, 11.361], [1.273, 8.076, 9.125], [2.272, 4.034, 13.16], [5.326, 6.929, 8.276], [5.747, 4.28, 6.493], [2.652, 6.56, 12.611], [3.699, 2.698, 7.491], [0.48, 8.669, 10.382], [4.759, 3.105, 11.182], [3.79, 0.089, 5.659], [2.035, 3.003, 14.413], [8.681, 3.822, 6.326], [6.807, 9.943, 8.645], [10.193, 10.065, 10.005], [5.828, 3.393, 14.112], [4.597, 8.189, 6.106], [6.177, 4.528, 8.044], [0.676, 4.201, 8.67], [3.917, 1.972, 10.231], [8.748, 3.639, 7.946], [8.982, 10.395, 5.439], [0.326, 5.407, 12.155], [6.574, 6.362, 10.224], [1.889, 9.407, 7.007], [8.011, 6.479, 7.93], [9.754, 2.242, 9.872], [7.784, 0.628, 9.222], [2.144, 4.044, 9.327], [4.516, 2.015, 8.71], [3.696, 8.831, 13.194], [9.978, 0.842, 7.655], [9.97, 1.032, 6.039], [5.452, 10.163, 7.755], [8.366, 7.775, 5.616], [2.412, 2.588, 10.028], [2.732, 6.909, 7.312], [8.037, 1.34, 15.488], [0.962, 0.732, 5.431], [9.974, 8.764, 18.681], [1.692, 8.773, 11.456], [3.054, 8.013, 12.007], [9.45, 2.54, 5.679], [2.49, 1.681, 7.169], [6.47, 8.013, 12.19], [7.912, 9.303, 5.957], [5.809, 7.787, 10.708], [6.39, 9.02, 9.872], [9.066, 6.73, 6.67], [7.017, 6.738, 12.975], [4.341, 6.862, 6.967], [4.889, 5.607, 6.062], [6.7, 11.011, 15.245], [9.337, 5.275, 5.989], [9.708, 3.741, 9.23], [2.03, 7.451, 16.309], [0.046, 7.358, 7.001], [2.375, 5.059, 10.561], [9.18, 4.927, 10.22], [7.828, 9.237, 7.59], [10.122, 10.548, 22.72], [4.619, 6.952, 20.607], [2.105, 1.333, 18.132], [0.734, 1.798, 22.441], [7.453, 8.798, 23.811], [6.302, 3.548, 24.25], [4.862, 3.546, 22.731], [3.494, 10.54, 24.193], [7.471, 10.439, 20.105], [1.05, 7.049, 24.256], [9.411, 3.586, 20.467], [6.302, 7.052, 24.25], [2.088, 3.487, 20.237], [4.608, 10.548, 20.554], [7.454, 5.299, 23.816], [3.492, 7.043, 24.204], [2.077, 10.546, 20.42], [0.735, 5.296, 22.444], [10.119, 3.548, 22.723], [3.365, 8.843, 20.143], [3.456, 1.797, 22.245], [5.982, 5.296, 22.434], [3.493, 3.539, 24.209], [4.252, 5.821, 15.428], [10.12, 7.048, 22.719], [1.077, 9.095, 14.152], [1.05, 3.546, 24.26], [9.698, 1.221, 18.361], [4.634, 3.631, 20.544], [2.106, 7.055, 20.468], [7.248, 9.385, 15.254], [3.096, 1.786, 20.092], [0.785, 7.2, 18.994], [7.525, 3.244, 11.909], [8.611, 8.853, 20.127], [5.983, 8.794, 22.425], [4.865, 7.044, 22.73], [3.46, 8.784, 22.245], [8.741, 3.552, 24.188], [2.688, 5.522, 16.566], [0.507, 10.144, 16.607], [9.94, 6.991, 20.593], [2.202, 8.794, 23.83], [2.2, 5.293, 23.836], [8.71, 5.298, 22.231], [9.971, 10.542, 20.609], [5.965, 4.979, 15.52], [8.71, 1.802, 22.231], [7.45, 1.799, 23.814], [7.393, 7.242, 20.158], [0.767, 10.473, 18.833], [8.741, 10.549, 24.181], [3.063, 5.2, 20.14], [4.486, 1.836, 18.591], [8.704, 1.683, 20.013], [3.457, 5.286, 22.252], [1.051, 10.546, 24.257], [4.867, 10.545, 22.722], [7.361, 8.741, 17.881], [2.202, 1.794, 23.832], [3.188, 10.148, 15.712], [0.738, 8.799, 22.436], [5.791, 6.929, 18.964], [6.302, 10.548, 24.244], [8.742, 7.052, 24.183], [4.305, 5.403, 18.437], [8.712, 8.796, 22.228], [6.932, 5.016, 19.2], [1.768, 5.54, 18.386], [5.98, 1.798, 22.429], [8.622, 5.41, 20.138], [5.648, 3.541, 18.757], [5.9, 10.633, 18.71], [9.559, 5.889, 18.303], [9.936, 1.545, 16.168], [9.682, 5.053, 16.624], [6.909, 6.811, 14.573], [5.406, 3.576, 16.764], [7.08, 2.21, 19.008], [10.07, 3.471, 17.17], [3.175, 1.861, 14.29], [9.138, 7.415, 16.152], [5.677, 11.1, 16.518], [6.413, 6.535, 16.962], [5.985, 0.675, 13.834], [4.813, 8.677, 18.683], [5.998, 3.714, 12.386], [4.199, 7.756, 10.828], [4.088, 0.323, 13.15], [0.58, 2.402, 14.619], [3.686, 1.688, 16.547], [4.001, 0.648, 11.068], [1.73, 9.141, 15.698], [8.184, 4.767, 15.735], [7.509, 7.934, 16.273], [5.916, 5.527, 12.606], [2.543, 3.623, 15.895], [2.018, 8.783, 18.578]]}, "run_times": ["melt and quench of 2 cells with the learned potential PET-MAD, 64 runs (170 atoms): 2,502 to 6,261 s each on 4 vCPUs (AMD EPYC, Intel Xeon).", "r²SCAN relaxation, 128 runs (170 atoms): 121 to 1,230 s each on 16 vCPUs (AMD EPYC, Intel Xeon).", "HSE06 single point, 4 runs (170 atoms): 420 to 879 s each on 16 vCPUs (AMD EPYC)."]}